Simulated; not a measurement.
{"formula": "NbW2Ir3", "space_group": "P4/mmm", "property": "electric field gradients and quadrupole couplings", "method": {"name": "r²SCAN", "program": "dft", "known_error": "In our tests on 74 crystals, 83 quadrupole couplings of various elements lay typically 10% from the measured ones, and within 25% four times in five, though small ones can be far off."}, "notes": ["Spin–orbit coupling is left out, which can move the gradients at and beside W and Ir. In our tests it moved some heavy elements' by next to nothing, and Bi's in Bi₂Se₃ by over half."], "caution": "Some of these results are doubtful; see the notes after them.", "values": {"sites": null}, "structure": {"cell": {"a": 2.789, "c": 11.722}, "sites": [["Nb", "1a", 0, 0, 0], ["W", "2g", 0, 0, 0.3339], ["Ir", "1d", 0.5, 0.5, 0.5], ["Ir", "2h", 0.5, 0.5, 0.1744]], "relaxed_in": "r²SCAN", "starting_structure": "a calculated one from the Alexandria database"}, "ground_state": {"method": "r²SCAN", "program": "dft", "energy_above_hull_meV_per_atom": 62, "magnetic_order": "none"}, "notes_on_the_results": {"notes": ["The gradients are for atoms at rest. Vzz is the tensor's principal value of largest size, in 10²¹ V/m², and η its asymmetry. C_Q is the size of eQVzz/h, for ¹⁹¹Ir, which has spin 3/2 and Q = +816 mb (Stone, IAEA, INDC(NDS)-0833, 2021). A site's number counts its element's sites in the structure's order. None is given as a value, since a gradient at Ir didn't settle.", "At Ir1, Vzz = −2.12 along c and η = 0, so ¹⁹¹Ir has C_Q = 41.9 MHz and its NQR line at 20.9 MHz. A coarser mesh of k-points changes it by 17%.", "The gradient at Ir2 didn't settle, since its Vzz of about −0.76 changes by 0.32 on a coarser mesh of k-points.", "By Löwdin's projections, Ir1's d orbitals hold 7.89 electrons, and dxy + dx²−y² − (dxz + dyz)/2 − dz² is 0.00, with z along the axis of Vzz. These counts move charge from anions to cations, so they compare only between sites with like neighbours, and to about 0.03 electron. A positive imbalance makes Vzz more positive, but uneven p orbitals, which aren't counted, often outweigh it.", "Vzz at other sites: Nb −2.00, W +5.75.", "At another element's site that isn't called unsure, a coarser mesh of k-points may change the gradient by up to a quarter, or by 0.04 × 10²¹ V/m² where it is small."]}, "run_times": {"this_property": ["r²SCAN single point with electric field gradients (6 atoms, 4,410 k-points, 800 eV cutoff): 50 s on 16 vCPUs (AMD EPYC).", "r²SCAN single point with electric field gradients (6 atoms, 2,048 k-points, 800 eV cutoff): 88 s on 4 vCPUs (AMD EPYC).", "r²SCAN single point (6 atoms, 972 k-points): 20 s on 4 vCPUs (AMD EPYC).", "Together these used 21 vCPU-minutes."]}}